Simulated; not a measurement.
{"formula": "Rb2SnCl4F2", "space_group": "C2/m", "property": "electric field gradients and quadrupole couplings", "method": {"name": "r²SCAN+rVV10", "program": "dft", "known_error": "In our tests on 74 crystals, 83 quadrupole couplings of various elements lay typically 10% from the measured ones, and within 25% four times in five, though small ones can be far off."}, "notes": ["The gradients are for atoms at rest. Vzz is the tensor's principal value of largest size. A coupling is the size of eQVzz/h, for the isotope's tabulated quadrupole moment Q (Stone, IAEA, INDC(NDS)-0833, 2021).", "Spin–orbit coupling is left out, which can move the gradients at and beside Sn. In our tests it moved some heavy elements' by next to nothing, and Bi's in Bi₂Se₃ by over half.", "The remaining notes are on the crystal's structure and ground state.", "The gap of a halide in r²SCAN+rVV10 is typically 25 to 35% too narrow, by our tests."], "caution": "Some of these results are doubtful; see the notes after them.", "values": {"sites": {"Rb": {"Vzz_1e21_V_per_m2": -2.78, "asymmetry": 0.91, "isotope": "87Rb", "quadrupole_coupling_size_MHz": 8.97, "highest_NQR_line_MHz": 5.07}, "Sn": {"Vzz_1e21_V_per_m2": -4.94, "asymmetry": 0.09}, "Cl": {"Vzz_1e21_V_per_m2": 16.1, "asymmetry": 0.1, "Vzz_axis": "towards a neighbouring Sn", "isotope": "35Cl", "quadrupole_coupling_size_MHz": 31.7, "highest_NQR_line_MHz": 15.9}, "F": {"Vzz_1e21_V_per_m2": 12.6, "asymmetry": 0.14}}}, "structure": {"cell": {"a": 11.274, "b": 7.011, "c": 5.647, "beta": 101.52}, "sites": [["Rb", "4i", 0.3305, 0, 0.6745], ["Sn", "2a", 0, 0, 0], ["Cl", "8j", 0.0967, 0.2485, 0.8032], ["F", "4i", 0.1419, 0, 0.2708]], "relaxed_in": "r²SCAN+rVV10", "starting_structure": "a calculated one from the Alexandria database"}, "ground_state": {"method": "r²SCAN+rVV10", "program": "dft", "energy_above_hull_meV_per_atom": 34, "magnetic_order": "none"}, "notes_on_the_results": {"notes": ["Among the atoms of Cl, Vzz lies along 2 different directions.", "By Löwdin's projections, Cl's p orbital along the axis of Vzz holds 1.65 electrons, and the two across it 1.94 each on average. These counts move charge from anions to cations, so they compare only between sites with like neighbours, and to about 0.03 electron. In our tests such counts followed large changes of a gradient, but not always those of about 10%.", "Where the asymmetry is near 1, Vzz's sign and axis say little."]}, "run_times": {"this_property": ["r²SCAN+rVV10 single point with electric field gradients (9 atoms, 192 k-points): 15 s on 4 vCPUs (Intel Xeon).", "r²SCAN+rVV10 single point (9 atoms, 192 k-points): 21 s on 4 vCPUs (Intel Xeon).", "Together these used 2.4 vCPU-minutes."]}}